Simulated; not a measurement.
{"formula": "HfIr2Si2", "space_group": "I4/mmm", "property": "orbital make-up of the electronic states", "method": {"name": "r²SCAN, with Löwdin's projections of the states", "program": "our DFT code", "known_error": "In our tests on 61 crystals, our DFT code and VASP agreed within 0.05 eV on a centre and 1 point on a share nine times in ten, but another choice of orbitals often changes a share by 10 to 60% of itself, and typically moves a centre by 0.1 eV, or by 0.3 for an early metal's d and 0.7 for a metal's p."}, "notes": ["Our DFT code projects the states on free atoms' orbitals, made orthogonal by Löwdin's method, and our own script averages over energy, so counts and shares are approximate.", "A shell's centre is the mean energy of the middle 80% of its filled states, over all its element's atoms, and its marks are the means around their 10% and 90% points. Its count includes its share of the bonds, so a formally empty shell has one too.", "Energies are from the Fermi level, and states are counted down to −12 eV, or −17 for Hf 5d and Si 3p. A shell may have gaps between its marks, so its centre is a mean and needn't be a level. Weight in a distant band can pull a mark far out, and the centre too.", "Densities of states are of both spins, and are converged to about 5%, except beside narrow peaks and in dips. Those at the Fermi level are averaged over about 0.1 eV, so beside a steep edge they take in its tail.", "The rest of the states lies in shells that aren't named, such as most elements' outer s, or in no orbital, as between the atoms. Most metals' empty p shells aren't projected on, so their neighbours' counts and shares take in part of that weight.", "These states are calculated without spin–orbit coupling, which would split Hf 5d and Ir 5d."], "values": {"filled_shells": {"Hf 5d": {"electrons_per_atom": 3.0, "centre_eV": -3.16, "lower_mark_eV": -8.0, "upper_mark_eV": -0.5}, "Ir 5d": {"electrons_per_atom": 8.1, "centre_eV": -4.13, "lower_mark_eV": -7.0, "upper_mark_eV": -1.7}, "Si 3p": {"electrons_per_atom": 2.9, "centre_eV": -5.27, "lower_mark_eV": -8.5, "upper_mark_eV": -2.0}}, "states_at_the_fermi_level_per_eV_per_atom": 0.29, "mean_states_per_eV_per_atom_in_ranges_from_the_fermi_level": {"−1.5 to 0 eV": 0.35, "−0.3 to 0 eV": 0.31, "0 to 0.3 eV": 0.29, "0 to 1.5 eV": 0.49}, "shares_at_the_fermi_level_percent": {"Hf 5d": 40, "Ir 5d": 32, "Si 3p": 15, "the rest": 13}, "states_at_the_fermi_level_per_eV_per_atom_of_its_element": {"Hf 5d": 0.6, "Ir 5d": 0.24, "Si 3p": 0.11}}, "structure": {"cell": {"a": 3.957, "c": 9.78}, "sites": [["Hf", "2a", 0, 0, 0], ["Ir", "4d", 0, 0.5, 0.25], ["Si", "4e", 0, 0, 0.3841]], "relaxed_in": "r²SCAN", "starting_structure": "a calculated one from the Open Quantum Materials Database"}, "ground_state": {"method": "r²SCAN", "program": "our DFT code", "energy_above_hull_meV_per_atom": 82, "magnetic_order": "none"}, "notes_on_the_results": {"notes": ["Within 1.5 eV of the Fermi level the density of states, per eV and atom and averaged over about 0.1 eV, is highest (0.93) at +1.40 eV. Within 1.5 eV of the Fermi level it is lowest (0.28) at +0.40 eV."]}, "run_times": {"this_property": ["Our DFT code, r²SCAN single point with density of states (5 atoms, 10×10×10 k-mesh, 18×18×18 k-mesh for the density of states): 55 s on 4 vCPUs (Intel Xeon)."]}}